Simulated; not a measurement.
{"formula": "Sr3BiV3O12", "space_group": "C2/m", "property": "refractive index and optical absorption", "method": {"name": "r²SCAN by independent particles, moved to HSE06's gap, without excitons, local fields, phonons or spin–orbit coupling", "program": "dft", "known_error": "In our tests on 54 crystals with direct gaps over 1.2 eV, it missed the refractive index measured below the gap by 3% on average, while Abbe numbers were about a quarter too high, and absorption near the edge was often only half the measured."}, "notes": ["If p, d or f levels of Bi form a band edge, spin–orbit coupling mixes them, which can brighten a weak or forbidden transition, though not one that parity forbids, and can shrink the spread between polarisations.", "The onsets share the error of HSE06's gap. In our tests on 35 oxides of early transition metals to which it gave over 4 eV, HSE06's gap was always wider than the measured one, mostly an edge of absorption, by 1.0 eV on average.", "Coordinates of k are in the reciprocal axes of the conventional cell.", "The remaining notes are on the crystal's structure and ground state.", "With spin–orbit coupling a gap in r²SCAN is usually too narrow, so it needn't be nearer the real one than the gap without."], "caution": "Some of these results are doubtful; see the notes after them.", "structure": {"cell": {"a": 9.83, "b": 16.88, "c": 7.329, "beta": 117.1}, "sites": [["Sr", "4i", 0.194, 0, 0.6216], ["Sr", "8j", 0.2074, 0.3431, 0.5978], ["Bi", "4g", 0, 0.3163, 0], ["V", "4i", 0.396, 0, 0.2099], ["V", "8j", 0.0892, 0.168, 0.7855], ["O", "4i", 0.2595, 0, 0.9736], ["O", "4i", 0.3185, 0, 0.3772], ["O", "8j", 0.0225, 0.2511, 0.3201], ["O", "8j", 0.0005, 0.4127, 0.2418], ["O", "8j", 0.0274, 0.0896, 0.3163], ["O", "8j", 0.1582, 0.1842, 0.0411], ["O", "8j", 0.2415, 0.16, 0.7267]], "relaxed_in": "r²SCAN", "starting_structure": "a calculated one from the Materials Project"}, "values": {"refractive_index_at_long_wavelengths": 2.07, "electronic_permittivity": 4.29, "refractive_index_at_589_nm": 2.13, "refractive_index_at_589_nm_by_polarisation": {"at 11° from a": 2.11, "along b": 2.14, "at 38° from c": 2.15}, "birefringence_at_long_wavelengths": 0.048, "birefringence_at_589_nm": 0.045, "abbe_number": 24, "onset_of_direct_absorption_at_1_per_μm_eV": 4.46, "onset_above_band_gap_eV": 0.08, "onset_of_direct_absorption_at_10_per_μm_eV": 4.56, "direct_absorption_at_589_nm_per_μm": 0, "efficiency_of_an_ideal_solar_cell_0.5_μm_thick_by_direct_absorption_percent": 0.0}, "ground_state": {"method": "r²SCAN", "program": "dft", "energy_above_hull_meV_per_atom": 77, "magnetic_order": "none"}, "notes_on_the_results": {"notes": ["Every transition is moved up by 0.98 eV, which makes the least direct gap 4.46 eV, as in HSE06. The band gap in HSE06 is 4.38 eV, and without phonons nothing is absorbed between the two.", "The transition across r²SCAN's least direct gap, at the zone-boundary point k = (0, 1, 0.5), is forbidden or nearly so: its Kane energy 2|p|²/m is under 0.01 eV. The first transition at that point whose mean Kane energy is 1 eV or more lies 0.16 eV higher. But absorption is strong just above that gap, so the transition across the least direct gap doesn't describe the edge.", "Some polarisation reaches 1 per μm at 4.46 eV, and at 4.59 eV all of them do, a spread of 0.13 eV. The first polarisation lies along a and the last nearly perpendicular to the ab plane, 82° apart.", "Up to 11 eV, the mean ε₂, smoothed by 0.1 eV, has a peak of 6.5 at 8.1 eV.", "Spin–orbit coupling, which is left out, narrows the least direct gap by 0.47 eV, and may move the onsets by as much.", "The remaining notes are on the crystal's structure and ground state.", "The ground state's band edges weren't searched for again with spin–orbit coupling, so its gap with that may be too wide.", "Without spin–orbit coupling, a wide gap in r²SCAN of an oxide of Bi is typically within about 10% of the measured edge of absorption."]}, "run_times": {"this_property": ["HSE06 single point with band energies (38 atoms, 12 k-points, bands at 6 k-points): 36 s on 16 vCPUs (AMD EPYC).", "r²SCAN single point with independent-particle optics (38 atoms, 36 k-points, 331 bands, k·p interpolation between the k-points): 83 s on 16 vCPUs (Intel Xeon).", "r²SCAN single point with independent-particle optics (38 atoms, 36 k-points, 1 k-point for the optics, 120 empty bands): 28 s on 16 vCPUs (Intel Xeon).", "Together these used 39 vCPU-minutes."]}}